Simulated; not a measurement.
{"formula": "BaPtSn2Ge", "space_group": "I4mm", "property": "orbital make-up of the electronic states", "method": {"name": "r²SCAN, with Löwdin's projections of the states", "program": "our DFT code", "known_error": "In our tests on 61 crystals, our DFT code and VASP agreed within 0.05 eV on a centre and 1 point on a share nine times in ten, but another choice of orbitals often changes a share by 10 to 60% of itself, and typically moves a centre by 0.1 eV, or by 0.3 for an early metal's d and 0.7 for a metal's p."}, "notes": ["Our DFT code projects the states on free atoms' orbitals, made orthogonal by Löwdin's method, and our own script averages over energy, so counts and shares are approximate.", "A shell's centre is the mean energy of the middle 80% of its filled states, over all its element's atoms, and its marks are the means around their 10% and 90% points. Its count includes its share of the bonds, so a formally empty shell has one too.", "Energies are from the Fermi level, and states are counted down to −12 eV, or −17 for Ba 5p, Sn 5s, Sn 5p, Ge 4s and Ge 4p. A shell may have gaps between its marks, so its centre is a mean and needn't be a level. Weight in a distant band can pull a mark far out, and the centre too.", "Densities of states are of both spins, and are converged to about 5%, except beside narrow peaks and in dips. Those at the Fermi level are averaged over about 0.1 eV, so beside a steep edge they take in its tail.", "The rest of the states lies in shells that aren't named, such as most elements' outer s, or in no orbital, as between the atoms. Most metals' empty p shells aren't projected on, so their neighbours' counts and shares take in part of that weight.", "The empty d shell of Ba is projected on for the shares, and not for the counts.", "The d shell of Ba is wide enough to take in part of the neighbours' states, so its weight at the Fermi level can be too high.", "These states are calculated without spin–orbit coupling, which would split Ba 5p, Pt 5d and Sn 5p."], "values": {"filled_shells": {"Ba 5p": {"electrons_per_atom": 6.0, "centre_eV": -13.75, "lower_mark_eV": -13.9, "upper_mark_eV": -12.8}, "Pt 5d": {"electrons_per_atom": 9.1, "centre_eV": -3.7, "lower_mark_eV": -5.2, "upper_mark_eV": -2.1}, "Sn 5s": {"electrons_per_atom": 1.6, "centre_eV": -7.21, "lower_mark_eV": -10.2, "upper_mark_eV": -1.9}, "Sn 5p": {"electrons_per_atom": 2.7, "centre_eV": -3.25, "lower_mark_eV": -8.3, "upper_mark_eV": -0.7}, "Ge 4s": {"electrons_per_atom": 1.6, "centre_eV": -8.42, "lower_mark_eV": -10.4, "upper_mark_eV": -3.6}, "Ge 4p": {"electrons_per_atom": 3.0, "centre_eV": -2.98, "lower_mark_eV": -7.3, "upper_mark_eV": -0.7}}, "states_at_the_fermi_level_per_eV_per_atom": 0.29, "mean_states_per_eV_per_atom_in_ranges_from_the_fermi_level": {"−1.5 to 0 eV": 0.44, "−0.3 to 0 eV": 0.29, "0 to 0.3 eV": 0.29, "0 to 1.5 eV": 0.31}, "shares_at_the_fermi_level_percent": {"Sn 5p": 35, "Ge 4p": 24, "Ba 5d": 14, "Pt 5d": 13, "Sn 5s": 7, "Ge 4s": 1, "the rest": 6}, "states_at_the_fermi_level_per_eV_per_atom_of_its_element": {"Ba 5d": 0.2, "Pt 5d": 0.19, "Sn 5s": 0.054, "Sn 5p": 0.25, "Ge 4s": 0.017, "Ge 4p": 0.34}}, "structure": {"cell": {"a": 4.81, "c": 10.888}, "sites": [["Ba", "2a", 0, 0, 0], ["Pt", "2a", 0, 0, 0.3568], ["Sn", "4b", 0, 0.5, 0.2434], ["Ge", "2a", 0, 0, 0.5838]], "relaxed_in": "r²SCAN", "starting_structure": "a calculated one from the Open Quantum Materials Database"}, "ground_state": {"method": "r²SCAN", "program": "our DFT code", "energy_above_hull_meV_per_atom": 1, "magnetic_order": "none"}, "notes_on_the_results": {"notes": ["Within 1.5 eV of the Fermi level the density of states, per eV and atom and averaged over about 0.1 eV, is highest (0.72) at the upper end of that range. Within 1.5 eV of the Fermi level it is lowest (0.17) at +0.90 eV."]}, "run_times": {"this_property": ["Our DFT code, r²SCAN single point with density of states, 2 runs (5 atoms, 8×8×8 k-mesh, 15×15×15 k-mesh for the density of states): 58 to 67 s each on 4 vCPUs (AMD EPYC).", "Of these, the runs added for the analysis of the shells (methods run: r²SCAN) used 3.9 vCPU-minutes.", "Of these, the runs added for the analysis of the Fermi level (methods run: r²SCAN) used 4.5 vCPU-minutes.", "A calculation may also rest on runs that weren't added for it."]}}